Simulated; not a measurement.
{"formula": "ZnGaPS", "space_group": "R3m", "property": "electronic permittivity and Born charges", "method": {"name": "HSE06 perturbation theory, with the ions held, on the structure from r²SCAN", "program": "dft", "known_error": "In our tests of HSE06 on 19 crystals without moments, the electronic permittivity was typically 2% from the measured one, and at worst 35% too low."}, "notes": ["The indices and the reflectance, at normal incidence, hold well below the gap and above the vibrations, and the polarisability is by Clausius and Mossotti's relation. A single permittivity is a mean over directions, and the single index and the reflectance follow from the mean electronic permittivity. The principal indices are listed lowest first, and the birefringence is their spread.", "Tensors have x along a and y in the plane of a and b, and a Born tensor is that of the atom at its site's listed position, with a row for each direction of the field.", "The structure's stability wasn't tested in HSE06.", "The remaining notes are on the crystal's structure and ground state.", "The gap in r²SCAN is typically 20 to 30% too narrow, by our tests."], "values": {"electronic_permittivity": 6.86, "refractive_index": 2.62, "principal_refractive_indices": [2.58, 2.639, 2.639], "birefringence": 0.059, "reflectance_below_the_gap": 0.2, "electronic_polarisability_Å3_per_formula_unit": 12.6, "electronic_permittivity_tensor": [[6.96, 0, 0], [0, 6.96, 0], [0, 0, 6.66]], "born_charges_e": [{"site": "Zn", "mean": 1.96, "tensor": [[1.92, 0, 0], [0, 1.92, 0], [0, 0, 2.04]]}, {"site": "Ga", "mean": 2.33, "tensor": [[2.32, 0, 0], [0, 2.32, 0], [0, 0, 2.33]]}, {"site": "P", "mean": -2.02, "tensor": [[-2.21, 0, 0], [0, -2.21, 0], [0, 0, -1.66]]}, {"site": "S", "mean": -2.26, "tensor": [[-2.04, 0, 0], [0, -2.04, 0], [0, 0, -2.72]]}]}, "structure": {"cell": {"a": 3.834, "c": 18.836}, "sites": [["Zn", "3a", 0, 0, 0], ["Ga", "3a", 0, 0, 0.4972], ["P", "3a", 0, 0, 0.1242], ["S", "3a", 0, 0, 0.6218]], "relaxed_in": "r²SCAN", "starting_structure": "a calculated one from the Materials Project"}, "ground_state": {"method": "r²SCAN", "program": "dft", "energy_above_hull_meV_per_atom": 25, "magnetic_order": "none"}, "run_times": {"this_property": ["HSE06 single point (4 atoms, 64 k-points): 7 s on 16 vCPUs (AMD EPYC).", "HSE06 DFPT permittivity and Born charges with their ground state (4 atoms, 64 k-points): 2.1 min on 16 vCPUs (AMD EPYC).", "HSE06 DFPT permittivity and Born charges with their ground state (4 atoms, 256 k-points, 864-point k-mesh for the field's response in a reduced basis, 2,048-point k-mesh for the sum of the electric susceptibility, 3×3×3 k-mesh for the exact exchange in that response): 3.9 min on 32 vCPUs (AMD EPYC).", "Together these used 2.7 vCPU-hours."]}}